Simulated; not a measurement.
{"formula": "SrRhAg", "space_group": "Imma", "property": "plasma frequency and Fermi velocity", "method": {"name": "r²SCAN", "program": "The DFT code and BoltzTraP2 26.3.1", "known_error": "In our tests on 28 metals, its plasma frequencies missed the measured ones by 13% in the median and were mostly too high, most of all in the magnets Fe and FeSn, at 1.7 and 2.6 times the measured."}, "notes": ["BoltzTraP2 interpolated the bands from 280 irreducible k-points. The sums over the Fermi surface are at 300 K, without spin–orbit coupling. The plasma frequency is Drude's, unscreened. All electrons are taken to have one mean free path λ, which isn't calculated. Correlations that make electrons heavier are left out."], "structure": {"cell": {"a": 5.589, "b": 5.642, "c": 7.922}, "sites": [["Sr", "4e", 0, 0.25, 0.6326], ["Rh", "4a", 0, 0, 0], ["Ag", "4c", 0.25, 0.25, 0.25]], "relaxed_in": "r²SCAN", "starting_structure": "a calculated one from the Alexandria database"}, "values": {"plasma_frequency_eV": 3.25, "rms_fermi_velocity_1e5_m_per_s": 3.36, "resistivity_times_mean_free_path_1e-16_ohm_m2": 17.5, "lowest_plasma_frequency_eV": 2.71, "highest_plasma_frequency_eV": 3.95, "resistivity_times_mean_free_path_along_best_axis_1e-16_ohm_m2": 13.4, "resistivity_times_mean_free_path_along_worst_axis_1e-16_ohm_m2": 21.6}, "ground_state": {"method": "r²SCAN", "program": "dft", "energy_above_hull_meV_per_atom": 49, "magnetic_order": "none"}, "notes_on_the_results": {"notes": ["The plasma frequency is 3.95 eV along b, 2.94 along c and 2.71 along a, with a root mean square of 3.25. On their own k-mesh, these sums have 0.74 states per eV and atom at the Fermi level.", "The resistivity times λ is 13.4 × 10⁻¹⁶ Ω m² along b, 19.7 along c and 21.6 along a, with a harmonic mean of 17.5."]}, "run_times": {"this_property": ["r²SCAN single point with band energies (6 atoms, 7×7×7 k-mesh, bands at 102 k-points): 19 s on 4 vCPUs (AMD EPYC).", "r²SCAN single point with band energies, 2 runs (6 atoms, 7×7×7 k-mesh): 7 s (bands at 280 k-points) and 11 s (bands at 320 k-points) on 16 vCPUs (AMD EPYC).", "BoltzTraP2, band interpolation and Boltzmann transport, 2 runs (6 atoms, 5 bands): 6 s (102 irreducible k-points) and 6 s (280 irreducible k-points) on 4 vCPUs (AMD EPYC).", "Together these used 6.9 vCPU-minutes."]}}